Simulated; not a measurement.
{"formula": "Fe3Sb2O4Br4", "space_group": "Cmce", "property": "effective masses", "method": {"name": "r²SCAN+U+rVV10 without spin–orbit coupling or phonons, as the bare bands' conductivity masses, averaged over each edge's carriers at 300 K", "program": "The DFT code and BoltzTraP2 26.3.1"}, "notes": ["The layers lie in the ac plane.", "A carrier's mass is the harmonic mean over directions.", "The distance to the next band is the least at one k-point, among the states within 0.1 eV of the edge.", "Spin–orbit coupling on its heavy atoms can change the masses markedly.", "The moments are held in their order, which a real crystal may have lost at 300 K. Another order, even of nearly the same energy, can halve or double a heavy mass.", "Values are capped at 50 mₑ. A heavier mass is only rough, and the interpolation's noise can make it far too light.", "These masses can depend strongly on the U, and with the same U two codes differed by a quarter in one of our tests. Real carriers in such a crystal may hop as small polarons, which are left out.", "Coordinates of k are in the reciprocal axes of the conventional cell.", "The remaining notes are on the crystal's structure and ground state.", "In our tests on oxides, the gap in r²SCAN with a U missed measured ones by 0.5 eV on average, and was about as often too wide as too narrow.", "r²SCAN+U+rVV10 can choose the wrong magnetic order, or give one to a crystal that really has none."], "caution": "Some of these results are doubtful; see the notes after them.", "values": {"electron_mass_mₑ": 1.2, "electron_masses_by_direction_mₑ": {"along a": 0.54, "along c": 1.6, "along b": 9.1}, "electron_mass_within_layers_mₑ": 0.81, "electron_density_of_states_mass_mₑ": 2.4, "effective_density_of_conduction_states_at_300_K_per_cm3": 9.2e+19, "conduction_bottom_at": "near k = (0.51, 0.04, 0)", "distance_to_the_next_conduction_band_of_its_spin_eV": 0.05, "hole_mass_mₑ": 42, "hole_masses_by_direction_mₑ": {"along a": 24, "along b": "over 50", "along c": "over 50"}, "hole_mass_within_layers_mₑ": 36, "hole_density_of_states_mass_mₑ": 18, "effective_density_of_valence_states_at_300_K_per_cm3": 1.9e+21, "valence_top_at": "zone-boundary point k = (0.5, 0.5, 0.5)", "distance_to_the_next_valence_band_of_its_spin_eV": 0.02}, "structure": {"cell": {"a": 6.302, "b": 12.322, "c": 14.526}, "sites": [["Fe", "4a", 0, 0, 0], ["Fe", "8e", 0.25, 0.012, 0.25], ["Sb", "8f", 0, 0.1144, 0.4458], ["O", "8d", 0.3052, 0, 0], ["O", "8f", 0, 0.0417, 0.3262], ["Br", "8f", 0, 0.1255, 0.8395], ["Br", "8f", 0, 0.1669, 0.122]], "relaxed_in": "r²SCAN+U+rVV10 (U = 2.5 eV on Fe)", "starting_structure": "a measured one from the Crystallography Open Database"}, "ground_state": {"method": "r²SCAN+U+rVV10", "program": "dft", "energy_above_hull_meV_per_atom": 0, "magnetic_order": "antiferromagnetic"}, "notes_on_the_results": {"notes": ["Holes, whose edge lies at the zone-boundary point k = (0.5, 0.5, 0.5): 24.5 mₑ along a, 61 along b and 71 along c, with a harmonic mean of 42.0. Within the layers the mass runs from 24.5 mₑ along a to 71 along c, with a harmonic mean of 36.4, or 32.9 with the heavier counted as 50. Their density-of-states mass, with all bands and valleys, is 18.1 mₑ. At the edge's own wavevector, the next band of its spin lies 0.04 eV lower. Among the states within 0.1 eV of the edge, that vertical distance falls to about 0.02 eV."], "on_the_method": {"known_error": "We have no test on magnets or on bands as narrow as its holes', whose masses depend strongly on the functional and the U, and whose real carriers often hop as small polarons."}}, "run_times": {"this_property": ["r²SCAN+U+rVV10 single point with band energies, 6 runs (26 atoms, 80 k-points, spin-polarised): from 54 s (bands at 1 k-point) to 8.6 min (bands at 320 k-points) on 16 vCPUs (AMD EPYC), summing to 24 min.", "BoltzTraP2, band interpolation and Boltzmann transport (26 atoms, 14 bands, 420 irreducible k-points): 5 s on 4 vCPUs (AMD EPYC).", "Together these used 6.5 vCPU-hours."]}}